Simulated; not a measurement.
{"fragment": "Co(CH3NC(CH3)NCH2)", "formula": "CoC4H8N2", "face": "CoSi₂(110)", "about": "Part of a network of reactions for the thermal atomic layer deposition of CoSi2 on itself. The slab was cut from the crystal at rev-vdW-DF2's lattice (a = 5.349 Å), and is 7.6 Å thick, with its lowest 60% of atoms held and Co and Si outermost. In rev-vdW-DF2 its surface energy is 16% above that of the lowest face that was tried, (111), at chemical potentials midway between those of the film's equilibria with its two neighbouring solids. In rev-vdW-DF2's tests of this slab with Cl, CO and an adatom, a finer k-mesh than the energies' moved an energy of adsorption by up to 0.03 eV (1.8%), a wider cell (where the site was the same) by 0.02 eV (1.3%), and more held layers by 0.03 eV (1.8%), where the percentages are of those energies' mean size.", "method": "Plane-wave PAW DFT. rev-vdW-DF2 made the structures and vibrations, from starts that learned potentials proposed, and r²SCAN+rVV10, optB88-vdW and RPBE are single points on those structures. optB88-vdW is close kin to rev-vdW-DF2, so their agreement shows little, and RPBE has no dispersion, so it binds large fragments too weakly. A star marks what is adsorbed. Each fragment is alone in its cell on a clean face, where a film that grows is crowded and rough. Energies are electronic, with no zero-point energy unless they say so. The slab is Co30Si60, with its lowest 54 atoms held, in a cell of 1.21 nm² by 25 Å, with a dipole correction. Its k-mesh is 2×2 shifted for structures and 3×3 shifted for energies, which are extrapolated from a Gaussian smearing of 0.2 eV. Each energy had a search for lower electronic states. rev-vdW-DF2's also tested for a magnet, and the other methods have spin only where it found one. Free molecules and solids were relaxed in rev-vdW-DF2 too, in cells and meshes of their own, and each method has one cutoff for them and the slab. Atoms count as bonded within 1.22 times the sum of their covalent radii plus 0.1 Å, and hollows of different stacking aren't told apart. Wavenumbers are with the slab held still, so by the reduced mass the stretch of a bond to one of its atoms is too low, by up to about half where that atom is much the lighter.", "search": "The learned potential PET-MAD relaxed 112 starts, which were made by docking it at random sites. It then tried 96 changes to the lowest. Another learned potential relaxed 144 more starts. DFT relaxed 3 of the proposed structures.", "known_errors": ["Against 9 binding energies of H, O and small molecules on Ru, Rh and Ir, derived from measurements, the mean absolute error was 0.33 eV (29% of the mean size) in rev-vdW-DF2, 0.49 (43%) in r²SCAN+rVV10, 0.33 (29%) in optB88-vdW and 0.29 (25%) in RPBE. In rev-vdW-DF2, all of them were too strong. RPBE's error is mostly that of NH₃ and two alkanes, which it binds too weakly or not at all. In rev-vdW-DF2, 7 differences between them of over 0.2 eV (0.61 on average) were 25% off, and 100% had the right sign. So rev-vdW-DF2 missed our pass mark (0.2 eV and 25%, with differences under 50% off and 85% right in sign). Trends between faces are barely tested. No measured case had a halogen, a precursor or a large ligand, or was on Mo or a compound.", "In all 26 whole reactions that were checked against tabulated enthalpies (of metal halides, carbonyls and RuO₄), all four methods put the way from the gaseous precursor to the film too far uphill, by a mean 1.6 to 1.9 eV a molecule (47% to 57% of the mean size). Their spread doesn't show this error, and how it's shared among the steps is unknown.", "A random 75 early fragments were searched again, about three times as hard and from another seed. In rev-vdW-DF2 that found a state over 0.1 eV lower (3% of a mean formation energy) in 6 of them, by at most 0.8 eV. The larger ones among them had had about 50 to 65 starts on PET-MAD, where later ones have 112."], "first_starts_that_became_something_else_on_PET-MAD": {"CoH(CH3NC(CH3)NCH)*": 1, "Co* + CH3NC(CH3)NCH2*": 1}, "formation_energy_eV": {"reaction": "Co(solid) + 4 CH4(g) + 2 NH3(g) → Co(CH3NC(CH3)NCH2)* + 7 H2(g)", "rev-vdW-DF2": 2.28, "r²SCAN+rVV10": 2.82, "optB88-vdW": 2.26, "RPBE": 4.3, "range": "2.04 eV, 70% of their mean size (0.56 eV without RPBE)", "signs": "agree"}, "in_rev-vdW-DF2": {"bonded": "Co to 4 Co and 6 Si; C to 1 Si; N to 1 Si; N to 1 Co", "bonds_to_the_slab_Å": {"Co1–Si(s)": [2.29, 2.34, 2.36, 2.38, 2.49, 2.73], "Co1–Co(s)": [2.52, 2.65, 2.67, 2.73], "C2–Si(s)": [1.94], "N5–Si(s)": [1.9], "N11–Co(s)": [2.0]}, "own_bonds_Å": {"Co1–N5": 2.12, "C2–N5": 1.47, "N5–C6": 1.4, "C6–C7": 1.49, "C6–N11": 1.3, "N11–C12": 1.46}, "bader_charge_e": -1.3, "bader_charges_e": {"Co1": -0.09, "C2": -0.29, "N5": -1.33, "C6": 0.97, "C7": 0.03, "N11": -1.14, "C12": 0.33}, "work_function_eV": {"clean": 5.09, "with_it": 3.89}, "d_band_centre_of_the_bonded_atoms_when_clean_eV": -1.32, "largest_move_of_a_slab_atom_Å": 0.35, "poses_and_their_eV_above_it_on_the_structures_mesh": [["Co to 4 Co and 6 Si; C to 1 Si; N to 1 Si; N to 1 Co", 0.0], ["Co to 4 Co and 6 Si; N to 1 Si; N to 1 Co", 0.06], ["Co to 4 Co and 6 Si; C to 1 Co; N to 1 Si", 0.27]], "structure_Å": "Co1 0.00 0.00 -0.03; C2 0.04 -2.31 1.79; H3 0.60 -3.17 2.20; H4 -0.78 -2.04 2.48; N5 0.91 -1.16 1.49; C6 1.54 -0.41 2.50; C7 1.18 -0.72 3.91; H8 0.09 -0.64 4.04; H9 1.46 -1.76 4.16; H10 1.66 -0.04 4.62; N11 2.39 0.48 2.08; C12 3.17 1.29 3.00; H13 4.16 1.46 2.56; H14 3.30 0.83 3.99; H15 2.70 2.28 3.12; Co(s) -0.60 1.60 -1.88; Co(s) 0.62 -1.93 -1.75; Si(s) 1.36 0.32 -1.90; Si(s) -1.29 -0.61 -1.93; Co(s) 2.53 0.77 0.11; Co(s) -2.52 -1.05 -0.09; Si(s) -2.02 1.22 0.02; Si(s) -0.76 -2.63 0.05; Si(s) 0.63 2.20 0.02; Si(s) 2.01 -1.48 -0.02"}, "run_times": ["a search for a fragment's poses with the learned potential PET-MAD (105 atoms): 1,557 s on 16 vCPUs (AMD EPYC).", "relaxations with a learned potential, and not DFT (105 atoms): 36 s on one shared H100.", "rev-vdW-DF2 relaxation of a slab, 4 runs (90 to 105 atoms): 25 to 732 s each on 16 vCPUs (AMD EPYC, Intel Xeon).", "rev-vdW-DF2 single point on a slab, with a search for lower electronic states, 4 runs (90 to 105 atoms): 59 to 556 s each on 16 vCPUs (AMD EPYC, Intel Xeon).", "r²SCAN+rVV10 single point on a slab, with a search for lower electronic states, 2 runs (90 to 105 atoms): 132 to 220 s each on 16 vCPUs (AMD EPYC).", "optB88-vdW single point on a slab, with a search for lower electronic states, 2 runs (90 to 105 atoms): 55 to 154 s each on 16 vCPUs (AMD EPYC, Intel Xeon).", "RPBE single point on a slab, with a search for lower electronic states, 2 runs (90 to 105 atoms): 38 to 97 s each on 16 vCPUs (AMD EPYC, Intel Xeon).", "rev-vdW-DF2 force constants of an adsorbate by finite differences in the DFT code, 3 runs (105 atoms): 554 to 622 s each on 16 vCPUs (Intel Xeon)."]}